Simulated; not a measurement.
{"material": "Pb(111) on Ta-ended Ta₂N(0001) (ε-Fe₂N structure)", "family": "metal films on conducting carbides and nitrides", "design": {"metal": "Pb(111)", "substrate": "Ta2N(0001):Ta"}, "interface": "Pb(111) on Ta-ended Ta₂N(0001) (ε-Fe₂N structure)", "metal_structure": "fcc", "model": "A clean film on a clean face, at 0 K. It is strained to a common cell with at least six of its atoms to a layer, and never to a smaller one or a multiple of that, even where the two lattices match, so it usually meets the face at many different sites. The work of adhesion is the work to part them, or twice the metal's surface energy if that is less. The contact angle follows from it by the Young–Dupré equation.", "method": "r²SCAN+rVV10 with PAW at 450 eV, in the DFT code. The learned potential PET-MAD searched for the face's reconstruction and the film's placing, and DFT relaxed the lowest that it found, with the ceramic's lower half held and the film's outer layers rigid. There is no dipole correction. Each material's crystal and surface energy, and an insulator's band edges, were calculated once beforehand, and aren't among this design's timed runs.", "check_against_measurements": {"summary": "The work of adhesion was compared with published wetting, mostly read at second hand (Samsonov 1980, Xiao 1996, Nicholas 1998, Frage 2002, and others). Nearly all is of liquid drops, whose works were divided by 0.78, the median ratio of the liquids' measured tensions to the calculated surface energies. Only six pairs on these crystals were scored, too few for a verdict. Changes between Ag, Cu, Co and Ni on TiN were 0.89 J/m² off, against 1.68 for predicting none. The one change of substrate was 2.7 J/m² off, against a single doubtful angle for Co on ZrN, so the least change is supported only for a change of metal. On TiN and TiC, Ag, Cu, Co and Sn came out 0.5 to 1.2 J/m² too high. Pairs that reacted in the laboratory or were disputed were left out, though some are allowed here, such as Co on TiC. The angle was not scored, and the height is unchecked. Those six are all on the rock salt structure. Two that were found later, Cu on Mo₂C and Ag on Ti₂SnC, were missed by 0.1 and 0.2 J/m². The second was calculated to wet fully, so its value is just twice silver's surface energy. The other structures are unchecked, as are films of Sb, Bi and compounds.", "properties": {"work of adhesion": {"bar": "missed, with an error in a change of 1.30 J/m² where at most 0.45 was allowed, on 4 independent changes where 8 were needed", "least_change_taken_as_resolved": "1.5 J/m²"}}}, "warnings": ["This face's ending names its highest atoms, or an ionic crystal's highest cation, which needn't make up its whole outer plane."], "caution": "Some of these results are doubtful; see the notes after them.", "work_of_adhesion_J_per_m2": 0.93, "work_to_part_J_per_m2": 2.52, "work_to_part_before_sides_relax_J_per_m2": 2.96, "work_to_part_by_PET_MAD_J_per_m2": 2.31, "given_back_as_sides_relax_J_per_m2": {"film": 0.37, "ceramic": 0.06}, "contact_angle_degrees": 0, "metal_surface_energy_J_per_m2": 0.47, "ceramic_surface_energy_mean_of_both_faces_J_per_m2": 3.24, "first_layer_above_highest_ceramic_atom_angstrom": 2.45, "first_layer_to_nearest_ceramic_atom": {"Pb–Ta": {"least_angstrom": 2.86, "mean_angstrom": 2.91, "film_atoms": 9, "film_atoms_near_the_least": 9, "near_means_within_angstrom": 0.35}, "Pb–N": {"least_angstrom": 3.71, "mean_angstrom": 4.21, "film_atoms": 9, "film_atoms_near_the_least": 3, "near_means_within_angstrom": 0.35}}, "in_the_top_angstrom_of_a_cell_of_the_bare_face": "3 Ta", "area_angstrom2": 96.5, "film_principal_strains": [0.0047, 0.0047], "angle_as_laid_between_film_shortest_in_plane_bond_and_face_shortest_repeat_degrees": 0.0, "k_mesh": [3, 3, 1], "crystals": ["Ta₂N is indexed in P-31m, with a = 5.279 Å, c = 4.921 Å, as DFT relaxed it. It started from the Materials Project's entry mp-1079438, which PET-MAD relaxed first."], "structure_relaxed_by_PET_MAD": {"cell_angstrom": [[10.558, 0.0, 0.0], [5.279, 9.143, 0.0], [0.0, 0.0, 30.901]], "elements": ["Ta", "Ta", "Ta", "Ta", "Ta", "Ta", "Ta", "Ta", "Ta", "Ta", "Ta", "Ta", "N", "N", "N", "N", "Ta", "Ta", "Ta", "Ta", "Ta", "Ta", "Ta", "Ta", "Ta", "Ta", "Ta", "Ta", "N", "N", "N", "N", "N", "N", "N", "N", "Ta", "Ta", "Ta", "Ta", "Ta", "Ta", "Ta", "Ta", "Ta", "Ta", "Ta", "Ta", "N", "N", "N", "N", "Ta", "Ta", "Ta", "Ta", "Ta", "Ta", "Ta", "Ta", "Ta", "Ta", "Ta", "Ta", "N", "N", "N", "N", "N", "N", "N", "N", "Pb", "Pb", "Pb", "Pb", "Pb", "Pb", "Pb", "Pb", "Pb", "Pb", "Pb", "Pb", "Pb", "Pb", "Pb", "Pb", "Pb", "Pb", "Pb", "Pb", "Pb", "Pb", "Pb", "Pb", "Pb", "Pb", "Pb", "Pb", "Pb", "Pb", "Pb", "Pb", "Pb", "Pb", "Pb", "Pb"], "positions_angstrom": [[6.997, 6.185, 13.77], [4.405, 1.547, 13.843], [12.418, 6.212, 13.773], [9.591, 1.518, 13.764], [9.667, 7.581, 13.83], [7.122, 3.052, 13.853], [4.431, 7.613, 13.836], [1.605, 3.108, 13.815], [1.816, 0.098, 13.75], [4.465, 4.474, 13.758], [7.048, 0.043, 13.795], [9.696, 4.646, 13.816], [10.545, 9.148, 12.58], [7.917, 4.595, 12.58], [5.284, 9.151, 12.576], [2.649, 4.573, 12.618], [6.141, 7.629, 11.361], [3.5, 3.057, 11.371], [11.432, 7.646, 11.359], [8.782, 3.072, 11.36], [8.8, 6.089, 11.353], [6.142, 1.515, 11.348], [14.062, 6.073, 11.347], [11.413, 1.512, 11.335], [3.529, 0.01, 11.369], [6.174, 4.563, 11.364], [8.814, -0.001, 11.345], [11.461, 4.572, 11.363], [7.916, 7.626, 10.113], [5.269, 3.054, 10.11], [13.193, 7.619, 10.107], [10.553, 3.06, 10.108], [5.281, 6.094, 10.109], [2.638, 1.526, 10.109], [10.562, 6.101, 10.112], [7.917, 1.53, 10.112], [7.039, 6.095, 8.859], [4.4, 1.523, 8.859], [12.318, 6.095, 8.859], [9.678, 1.523, 8.859], [9.678, 7.62, 8.859], [7.039, 3.049, 8.859], [4.4, 7.62, 8.859], [1.76, 3.049, 8.859], [1.759, 0.0, 8.859], [4.398, 4.572, 8.859], [7.038, 0.0, 8.859], [9.677, 4.572, 8.859], [10.558, 9.143, 7.675], [7.919, 4.571, 7.675], [5.279, 9.143, 7.675], [2.64, 4.571, 7.675], [6.182, 7.578, 6.427], [3.543, 3.007, 6.427], [11.461, 7.578, 6.427], [8.822, 3.007, 6.427], [8.822, 6.136, 6.427], [6.182, 1.564, 6.427], [3.543, 6.136, 6.427], [0.903, 1.564, 6.427], [8.752, 9.143, 6.427], [6.113, 4.572, 6.427], [14.032, 9.143, 6.427], [11.392, 4.572, 6.427], [7.919, 7.62, 5.5], [5.28, 3.048, 5.5], [13.198, 7.62, 5.5], [10.558, 3.048, 5.5], [5.279, 6.095, 5.5], [2.64, 1.524, 5.5], [10.558, 6.095, 5.5], [7.919, 1.524, 5.5], [7.993, 5.326, 16.374], [5.724, 2.901, 16.407], [10.281, 8.89, 16.389], [3.974, 5.776, 16.325], [2.605, 2.054, 16.348], [6.335, 8.145, 16.354], [11.209, 5.676, 16.355], [9.914, 2.757, 16.35], [13.664, 8.969, 16.364], [11.26, 5.607, 19.564], [9.59, 2.565, 19.552], [13.148, 8.694, 19.524], [7.758, 5.51, 19.584], [5.949, 2.551, 19.576], [9.592, 8.612, 19.527], [14.709, 5.595, 19.508], [13.05, 2.454, 19.523], [16.627, 8.515, 19.536], [12.797, 6.625, 22.541], [11.037, 3.577, 22.541], [9.278, 0.529, 22.541], [9.278, 6.625, 22.541], [7.518, 3.577, 22.541], [5.758, 0.529, 22.541], [5.758, 6.625, 22.541], [3.999, 3.577, 22.541], [2.239, 0.529, 22.541], [9.278, 4.593, 25.401], [7.518, 1.545, 25.401], [11.037, 7.641, 25.401], [5.758, 4.593, 25.401], [3.999, 1.545, 25.401], [7.518, 7.641, 25.401], [12.797, 4.593, 25.401], [11.037, 1.545, 25.401], [14.557, 7.641, 25.401]]}, "structure_relaxed_by_DFT": {"cell_angstrom": [[10.558, 0.0, 0.0], [5.279, 9.143, 0.0], [0.0, 0.0, 30.901]], "elements": ["Ta", "Ta", "Ta", "Ta", "Ta", "Ta", "Ta", "Ta", "Ta", "Ta", "Ta", "Ta", "N", "N", "N", "N", "Ta", "Ta", "Ta", "Ta", "Ta", "Ta", "Ta", "Ta", "Ta", "Ta", "Ta", "Ta", "N", "N", "N", "N", "N", "N", "N", "N", "Ta", "Ta", "Ta", "Ta", "Ta", "Ta", "Ta", "Ta", "Ta", "Ta", "Ta", "Ta", "N", "N", "N", "N", "Ta", "Ta", "Ta", "Ta", "Ta", "Ta", "Ta", "Ta", "Ta", "Ta", "Ta", "Ta", "N", "N", "N", "N", "N", "N", "N", "N", "Pb", "Pb", "Pb", "Pb", "Pb", "Pb", "Pb", "Pb", "Pb", "Pb", "Pb", "Pb", "Pb", "Pb", "Pb", "Pb", "Pb", "Pb", "Pb", "Pb", "Pb", "Pb", "Pb", "Pb", "Pb", "Pb", "Pb", "Pb", "Pb", "Pb", "Pb", "Pb", "Pb", "Pb", "Pb", "Pb"], "positions_angstrom": [[7.007, 6.215, 13.721], [4.378, 1.531, 13.829], [12.418, 6.216, 13.731], [9.58, 1.566, 13.724], [9.606, 7.568, 13.823], [7.104, 2.996, 13.78], [4.412, 7.606, 13.799], [1.634, 3.075, 13.816], [1.807, 0.144, 13.718], [4.489, 4.429, 13.723], [7.067, 0.022, 13.772], [9.732, 4.645, 13.776], [10.543, 9.132, 12.59], [7.919, 4.587, 12.583], [5.272, 9.16, 12.567], [2.657, 4.569, 12.606], [6.148, 7.628, 11.355], [3.515, 3.042, 11.37], [11.427, 7.616, 11.377], [8.793, 3.066, 11.352], [8.801, 6.093, 11.349], [6.154, 1.529, 11.384], [14.08, 6.091, 11.356], [11.427, 1.521, 11.336], [3.521, -0.004, 11.376], [6.167, 4.576, 11.357], [8.791, 0.001, 11.357], [11.451, 4.559, 11.374], [7.918, 7.624, 10.115], [5.278, 3.047, 10.125], [13.189, 7.617, 10.123], [10.56, 3.057, 10.111], [5.282, 6.098, 10.113], [2.644, 1.518, 10.117], [10.566, 6.093, 10.119], [7.91, 1.527, 10.123], [7.039, 6.095, 8.859], [4.4, 1.523, 8.859], [12.318, 6.095, 8.859], [9.678, 1.523, 8.859], [9.678, 7.62, 8.859], [7.039, 3.049, 8.859], [4.4, 7.62, 8.859], [1.76, 3.049, 8.859], [1.759, 0.0, 8.859], [4.398, 4.572, 8.859], [7.038, 0.0, 8.859], [9.677, 4.572, 8.859], [10.558, 9.143, 7.675], [7.919, 4.571, 7.675], [5.279, 9.143, 7.675], [2.64, 4.571, 7.675], [6.182, 7.578, 6.427], [3.543, 3.007, 6.427], [11.461, 7.578, 6.427], [8.822, 3.007, 6.427], [8.822, 6.136, 6.427], [6.182, 1.564, 6.427], [3.543, 6.136, 6.427], [0.903, 1.564, 6.427], [8.752, 9.143, 6.427], [6.113, 4.572, 6.427], [14.032, 9.143, 6.427], [11.392, 4.572, 6.427], [7.919, 7.62, 5.5], [5.28, 3.048, 5.5], [13.198, 7.62, 5.5], [10.558, 3.048, 5.5], [5.279, 6.095, 5.5], [2.64, 1.524, 5.5], [10.558, 6.095, 5.5], [7.919, 1.524, 5.5], [8.007, 5.14, 16.264], [5.704, 2.935, 16.328], [10.563, 8.876, 16.288], [3.959, 5.776, 16.219], [2.672, 1.898, 16.308], [6.534, 7.988, 16.247], [11.241, 5.685, 16.284], [10.148, 2.722, 16.315], [13.866, 9.051, 16.289], [11.135, 5.61, 19.476], [9.42, 2.577, 19.494], [12.981, 8.706, 19.384], [7.65, 5.564, 19.446], [5.817, 2.578, 19.504], [9.472, 8.63, 19.372], [14.616, 5.647, 19.402], [12.924, 2.483, 19.442], [16.495, 8.565, 19.399], [12.863, 6.62, 22.313], [11.103, 3.572, 22.313], [9.344, 0.524, 22.313], [9.344, 6.62, 22.313], [7.584, 3.572, 22.313], [5.824, 0.524, 22.313], [5.824, 6.62, 22.313], [4.065, 3.572, 22.313], [2.305, 0.524, 22.313], [9.344, 4.588, 25.173], [7.584, 1.54, 25.173], [11.103, 7.636, 25.173], [5.824, 4.588, 25.173], [4.065, 1.54, 25.173], [7.584, 7.636, 25.173], [12.863, 4.588, 25.173], [11.103, 1.54, 25.173], [14.623, 7.636, 25.173]]}, "work_of_adhesion_is_capped": "The calculated work to part is larger than the metal's own work of cohesion, so the work of adhesion is the latter. The work to part is the interface's, and a margin of under about 0.1 J/m² doesn't settle which would break first.", "notes_on_the_results": {"warnings": ["The first layer's atoms have moved sideways against one another by 0.6 Å in rms, so that layer has turned or rearranged under the rest of the film, and the results are for that structure. In PET-MAD this placing takes 2.31 J/m² to part, against a median of 2.31 for all 16."]}, "run_times": ["search of a film's placings with PET-MAD (108 atoms): 97 s on 16 vCPUs (AMD EPYC).", "r²SCAN+rVV10 relaxation of a slab, 6 runs (36 to 108 atoms): 118 to 907 s each on 16 vCPUs (AMD EPYC, Intel Xeon)."]}